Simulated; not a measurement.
{"formula": "TiCr3Ge2C2", "space_group": "P3m1", "property": "Bader charges", "method": {"name": "r²SCAN, with Bader's analysis of the density", "program": "our DFT code", "known_error": "In our tests on over 100 crystals, our DFT code's and VASP's mean charges of an element differed by 0.01 e in the median, and by about 0.3 e at most, in perchlorates, where our DFT code's match a calculation with all the electrons."}, "notes": ["Sites are numbered by element in the order of the structure's list, and are given only where an element's atoms differ by 0.05 e or more.", "A Bader charge is not an oxidation state: in a salt it's usually smaller, and in an alloy it also counts how the atoms share the space.", "Our own script averages the atoms' charges, and gives any maximum of the density on a bond between two like atoms of a non-metal or metalloid to those atoms.", "Electrons between the atoms, as in an electride, count as an atom's unless the density has a maximum there.", "The remaining notes are on the crystal's structure and ground state.", "r²SCAN puts the magnetic metals Cr, Fe and Co too low in energy beside many of their compounds, so one that has been made can seem unstable, most of all where that element is among its competing phases.", "r²SCAN can give a metal moments that are too large, or that the real one lacks, and can choose the wrong order."], "structure": {"cell": {"a": 3.037, "c": 12.308}, "sites": [["Ti", "1a", 0, 0, 0], ["Cr", "1a", 0, 0, 0.3326], ["Cr", "1b", "1/3", "2/3", 0.4979], ["Cr", "1b", "1/3", "2/3", 0.822], ["Ge", "1a", 0, 0, 0.6603], ["Ge", "1b", "1/3", "2/3", 0.1687], ["C", "1c", "2/3", "1/3", 0.4158], ["C", "1c", "2/3", "1/3", 0.9021]], "relaxed_in": "r²SCAN", "starting_structure": "a calculated one, made by putting other elements into a structure from the Materials Project or the Crystallography Open Database and relaxing it with the learned potential PET-OMat"}, "values": {"mean_charges_e": {"Ti": 1.51, "Cr": 1.11, "Ge": -0.74, "C": -1.68}, "charges_of_unlike_sites_e": {"Ge1": -0.63, "Ge2": -0.84, "C1": -1.59, "C2": -1.78}, "mean_basin_volumes_Å3": {"Ti": 9.2, "Cr": 9.4, "Ge": 19.5, "C": 11.0}}, "ground_state": {"method": "r²SCAN", "program": "our DFT code", "energy_above_hull_meV_per_atom": 15, "magnetic_order": "ferrimagnetic"}, "run_times": {"this_property": ["Our DFT code, r²SCAN single point with Bader charges (8 atoms, 1,024 k-points, spin-polarised): 38 s on 16 vCPUs (AMD EPYC)."]}}